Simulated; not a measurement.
{"formula": "CuInTe2", "space_group": "R3m", "property": "plasma frequency and Fermi velocity", "method": {"name": "r²SCAN+rVV10", "program": "The DFT code and BoltzTraP2 26.3.1", "known_error": "In our tests on 28 metals, its plasma frequencies missed the measured ones by 13% in the median and were mostly too high, most of all in the magnets Fe and FeSn, at 1.7 and 2.6 times the measured."}, "notes": ["BoltzTraP2 interpolated the bands from 512 irreducible k-points. The sums over the Fermi surface are at 300 K, without spin–orbit coupling. The plasma frequency is Drude's, unscreened. All electrons are taken to have one mean free path λ, which isn't calculated. Correlations that make electrons heavier are left out.", "The remaining notes are on the crystal's structure and ground state.", "r²SCAN+rVV10 puts Cu's and Ag's filled d levels too high, so such a compound's gap is typically 0.6 to 1.1 eV too narrow, and can close."], "caution": "Some of these results are doubtful; see the notes after them.", "values": {"plasma_frequency_eV": 0.73, "rms_fermi_velocity_1e5_m_per_s": 2.89, "resistivity_times_mean_free_path_1e-16_ohm_m2": 289, "lowest_plasma_frequency_eV": 0.73, "highest_plasma_frequency_eV": 0.74, "resistivity_times_mean_free_path_along_best_axis_1e-16_ohm_m2": 274, "resistivity_times_mean_free_path_along_worst_axis_1e-16_ohm_m2": 324}, "structure": {"cell": {"a": 4.368, "c": 21.603}, "sites": [["Cu", "3a", 0, 0, 0], ["In", "3a", 0, 0, 0.4813], ["Te", "3a", 0, 0, 0.3551], ["Te", "3a", 0, 0, 0.8771]], "relaxed_in": "r²SCAN+rVV10", "starting_structure": "a calculated one from the Materials Project"}, "ground_state": {"method": "r²SCAN+rVV10", "program": "dft", "energy_above_hull_meV_per_atom": 50, "magnetic_order": "none"}, "notes_on_the_results": {"notes": ["The plasma frequency is 0.74 eV in the ab plane and 0.73 along c, with a root mean square of 0.73. On their own k-mesh, these sums have 0.073 states per eV and atom at the Fermi level.", "The resistivity times λ is 274 × 10⁻¹⁶ Ω m² in the ab plane and 324 along c, with a harmonic mean of 289.", "In this method it has few carriers, whose number rests on a slight overlap of the bands, so these figures are only rough.", "The remaining notes are on the crystal's structure and ground state.", "The crystal lies 50 meV per atom above another structure of this formula, a measured one (COD 1542207) in space group I-42d."]}, "run_times": {"this_property": ["r²SCAN+rVV10 single point with band energies, 2 runs (4 atoms, 392 k-points): 12 s (bands at 88 k-points) and 19 s (bands at 169 k-points) on 4 vCPUs (AMD EPYC).", "r²SCAN+rVV10 single point with band energies, 3 runs (4 atoms, 392 k-points): from 9 s (bands at 512 k-points) to 12 s (bands at 320 k-points) on 16 vCPUs (AMD EPYC), summing to 32 s.", "BoltzTraP2, band interpolation and Boltzmann transport, 3 runs (4 atoms, 3 bands): from 3 s (88 irreducible k-points) to 4 s (512 irreducible k-points) on 4 vCPUs (AMD EPYC), summing to 10 s.", "Together these used 11 vCPU-minutes."]}}